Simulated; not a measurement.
{"formula": "SrCaPd5As2", "space_group": "P4/mmm", "property": "relaxed structure and formation energy", "method": {"name": "r²SCAN", "program": "dft", "known_error": "On compounds other than oxides and halides in our tests, it missed measured formation enthalpies by 0.06 eV per atom and volumes by 1.6% on average. Its competing phases and elements may have used any of our builds. Put on one zero, their energies agreed within 0.13 meV per atom in nine of ten, but about one magnetic run in fifty ended in another state."}, "notes": ["A learned potential took the relaxation's first steps, and DFT finished it. No distortion of lower symmetry was looked for, except any that an order of spins or orbitals brings, so the crystal may be unstable against one.", "The hull is built from a list of measured and predicted phases of these elements, in the same method. Most of those were relaxed by a learned potential and then loosely by DFT, which in a few left the potential's cell as it was.", "In our tests the cohesive energies of 22 transition metals missed by 0.4 eV per atom on average, and a compound carries its elements' errors in proportion.", "The states at the Fermi level are averaged over about 0.1 eV.", "A label such as Pd1 counts that element's sites, in the structure's order.", "Our list of phases has no other structure of this formula, so none was compared."], "structure": {"cell": {"a": 4.432, "c": 8.645}, "sites": [["Sr", "1a", 0, 0, 0], ["Ca", "1b", 0, 0, 0.5], ["Pd", "1d", 0.5, 0.5, 0.5], ["Pd", "4i", 0, 0.5, 0.283], ["As", "2h", 0.5, 0.5, 0.1613]], "relaxed_in": "r²SCAN", "before_relaxation": {"source": "a calculated one from the Alexandria database", "space_group": "P4/mmm", "cell": {"a": 4.585, "c": 8.437}, "sites": [["Sr", "1a", 0, 0, 0], ["Ca", "1b", 0, 0, 0.5], ["Pd", "1d", 0.5, 0.5, 0.5], ["Pd", "4i", 0, 0.5, 0.2814], ["As", "2h", 0.5, 0.5, 0.1735]]}}, "values": {"formation_energy_eV_per_atom": -0.764, "energy_above_hull_meV_per_atom": 44, "cohesive_energy_eV_per_atom": 4.11, "band_gap_eV": 0.0, "states_at_fermi_level_per_eV_per_atom": 0.38, "unenhanced_sommerfeld_coefficient_mJ_per_K2_per_mol_of_atoms": 0.9, "density_g_per_cm3": 7.92, "volume_Å3_per_atom": 18.87, "magnetic_order": "none", "dimensions_of_bonding": 3, "is_polar": false, "nearest_neighbours_Å": {"Pd–As": 2.45, "Ca–Pd": 2.9, "Pd–Pd": 2.9, "Sr–Pd": 3.3}, "neighbours": {"Sr": "8 Pd at 3.30 Å and 8 As at 3.43 Å", "Ca": "12 Pd (8 at 2.90 and 4 at 3.13 Å) [cuboctahedron]", "Pd1": "8 Pd at 2.90 Å, 2 As at 2.93 Å and 4 Ca at 3.13 Å", "Pd2": "2 As at 2.45 Å (129° apart), 2 Ca at 2.90 Å, 6 Pd (2 at 2.90 and 4 at 3.13 Å) and 2 Sr at 3.30 Å", "As": "5 Pd (4 at 2.45 and 1 at 2.93 Å), 1 As at 2.79 Å and 4 Sr at 3.43 Å"}, "lowest_mixture_of_other_formulas": [{"formula": "SrPd3As", "space_group": "I4_1md", "share_of_atoms": 0.556, "formation_energy_eV_per_atom": -0.761, "structure_is_by_analogy": true}, {"formula": "CaPd2As", "space_group": "Pnma", "share_of_atoms": 0.444, "formation_energy_eV_per_atom": -0.866, "structure_is_from": "Alexandria"}], "energy_above_that_mixture_meV_per_atom": 44}, "notes_on_the_results": {"notes": ["Through its 8 As, Sr shares faces with 4 Sr, and edges with 4 Sr. That count leaves out Ca and Pd.", "The formation energy is relative to fcc Sr (ferromagnetic in r²SCAN, unlike the real metal; the moments lower that metal by about 8 meV per Sr atom), fcc Ca, fcc Pd (ferromagnetic in r²SCAN, unlike the real metal; the moments lower that metal by about 10 meV per Pd atom) and black As (not its usual form).", "No lower state came from starting with parallel spins."]}, "run_times": {"relaxation_and_ground_state": ["The learned potential PET-MAD, first guess at the structure, which DFT may not use (9 atoms): 15 s on 4 vCPUs (AMD EPYC).", "r²SCAN single point, 5 runs (9 atoms): from 10 s (75 k-points, spin-polarised) to 16 s (512 k-points) on 4 vCPUs (AMD EPYC), summing to 61 s.", "r²SCAN relaxation (9 atoms, 192 k-points, 6 steps): 21 s on 4 vCPUs (AMD EPYC).", "r²SCAN relaxation (9 atoms, 512 k-points, 6 steps): 10 s on 16 vCPUs (AMD EPYC).", "r²SCAN single point with band energies (9 atoms, 294 k-points, bands at 144 k-points): 13 s on 16 vCPUs (AMD EPYC).", "Together these used 13 vCPU-minutes."]}}